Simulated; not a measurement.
{"step": "W(CH3)Br* → WBr* + CH3*", "face": "W(110)", "about": "Part of a network of reactions for the thermal atomic layer deposition of W on itself. The slab was cut from the crystal at rev-vdW-DF2's lattice (a = 3.172 Å), and is 6.7 Å thick, with its lowest 50% of atoms held. In rev-vdW-DF2's tests of this slab with Cl, CO and an adatom, a finer k-mesh than the energies' moved an energy of adsorption by up to 0.04 eV (2.1%), a wider cell (where the site was the same) by 0.010 eV (0.5%), and more held layers by 0.02 eV (0.8%), where the percentages are of those energies' mean size.", "method": "Plane-wave PAW DFT in our DFT code. rev-vdW-DF2 made the structures and vibrations, from starts that learned potentials proposed, and r²SCAN+rVV10, optB88-vdW and RPBE are single points on those structures. optB88-vdW is close kin to rev-vdW-DF2, so their agreement shows little, and RPBE has no dispersion, so it binds large fragments too weakly. A star marks what is adsorbed. Each fragment is alone in its cell on a clean face, where a film that grows is crowded and rough. Energies are electronic, with no zero-point energy unless they say so. The slab is W64, with its lowest 32 atoms held, in a cell of 1.14 nm² by 25 Å, with a dipole correction. Its k-mesh is 3×3 for structures and 3×3 for energies, which are extrapolated from a Gaussian smearing of 0.2 eV. Each energy had a search for lower electronic states. rev-vdW-DF2's also tested for a magnet, and the other methods have spin only where it found one. Wavenumbers are with the slab held still, so by the reduced mass the stretch of a bond to one of its atoms is too low, by up to about half where that atom is much the lighter. Reactants and products are each at their lowest found, and apart, from runs that aren't among those timed here. Atoms count as bonded within 1.22 times the sum of their covalent radii plus 0.1 Å, and hollows of different stacking aren't told apart.", "search": "The learned potential PET-MAD began 18 scans and 40 guesses with the bonds half made, and refined the lowest, which it also tried at 24 other places. Another learned potential climbed from 32 copies of the lowest tops. DFT tried 4 of the lowest paths, and a lower one may exist. Moves between sites and conformers are taken to be faster than the step. One calculator jumped between all these structures, which is the likely cause of any warning on its trajectory's energy.", "known_errors": ["Against 15 barriers of small molecules on Ru, Rh, Ir and NiAl, derived from measurements (three are those of functionals that match molecular beams, one of them RPBE), the mean absolute error was 0.41 eV (46% of the mean size) in rev-vdW-DF2, 0.50 (55%) in r²SCAN+rVV10, 0.35 (39%) in optB88-vdW and 0.16 (18%) in RPBE. On average rev-vdW-DF2 put the 7 from the gas 0.56 eV (77%) too low, the 5 splittings on the surface 0.29 eV (31%) too low and the 3 recombinations 0.28 eV (22%) too high. In rev-vdW-DF2, 29 differences between them of over 0.2 eV (0.87 on average) were 58% off, and 86% had the right sign. So rev-vdW-DF2 missed our pass mark (0.2 eV and 25%, with differences under 50% off and 85% right in sign). RPBE met it. Trends between faces are barely tested. No measured case had a halogen, a precursor or a large ligand, or was on Mo or a silicide.", "In all 26 whole reactions that were checked against tabulated enthalpies (of metal halides, carbonyls and RuO₄), all four methods put the way from the gaseous precursor to the film too far uphill, by a mean 1.6 to 1.9 eV a molecule (47% to 57% of the mean size). Their spread doesn't show this error, and how it's shared among the steps is unknown.", "A random 162 steps were searched again on PET-MAD alone, about three times as hard and from another seed. In rev-vdW-DF2 its top was over 0.1 eV lower (about 14% of a typical barrier) in 24, and that much higher in 11. Only 10 of the lower ones were converged saddles that lead to the products, and those were at most 0.5 eV lower.", "As a test of the program alone, VASP made r²SCAN+rVV10 single points on the same structures for 1099 steps of smaller fragments without spin. Its barriers differed from our DFT code's by a mean 0.004 eV (0.6% of their mean size), and by at most 0.03."], "outcome": "The top is a saddle that was converged on DFT's forces, with a negative curvature along its mode. DFT relaxations from its two sides gave the structures before and after it. Those could stop at 0.05 eV/Å, so either may be a shelf and no true minimum.", "top_above_the_reactants_eV": {"rev-vdW-DF2": 0.89, "r²SCAN+rVV10": 0.98, "optB88-vdW": 0.89, "RPBE": 0.96, "range": "0.09 eV, 10% of their mean size (0.09 eV without RPBE)"}, "reaction_energy_eV": {"rev-vdW-DF2": 0.17, "r²SCAN+rVV10": 0.07, "optB88-vdW": 0.2, "RPBE": 0.01, "range": "0.19 eV, 169% of their mean size (0.13 eV without RPBE)", "signs": "too near zero to tell"}, "rates": {"about": "By transition-state theory, at kT/h over the highest in free energy of the top and the two sides, with no tunnelling, diffusion or count of equivalent paths. Where two fragments meet, a constant is per site, and is to be multiplied by both coverages. The adsorbate's atoms vibrate harmonically on a rigid slab, with imaginary modes and those under 50 cm⁻¹ raised to that, which understates the entropy of what is loosely bound.", "°C": [200, 300, 400], "forward": {"rev-vdW-DF2_zero_point_change_to_the_top_eV": -0.03, "rev-vdW-DF2_prefactor_over_the_top_at_300_°C_per_s": "6.6e+12", "log10_rate_constant_per_s": {"rev-vdW-DF2": [3.6, 5.2, 6.4], "r²SCAN+rVV10": [2.6, 4.4, 5.7], "optB88-vdW": [3.6, 5.3, 6.4], "RPBE": [2.9, 4.6, 5.9], "range": [1.0, 0.9, 0.7], "range_without_RPBE": [1.0, 0.9, 0.7]}}, "backward": {"rev-vdW-DF2_zero_point_change_to_the_top_eV": -0.01, "rev-vdW-DF2_prefactor_over_the_top_at_300_°C_per_s": "7.1e+12", "log10_rate_constant_per_s": {"rev-vdW-DF2": [5.3, 6.6, 7.6], "r²SCAN+rVV10": [3.2, 4.9, 6.1], "optB88-vdW": [5.6, 6.9, 7.8], "RPBE": [2.8, 4.6, 5.8], "range": [2.8, 2.3, 2.0], "range_without_RPBE": [2.4, 2.0, 1.7]}}}, "in_rev-vdW-DF2": {"apart": {"W(CH3)Br*": "W to 4 W; Br to 1 W; C to 1 W; H to 1 W", "WBr*": "W to 4 W", "CH3*": "C to 3 W"}, "along_the_path": {"before": {"eV_against_the_top_on_the_structures_mesh": -0.88, "parting_W1–C3_Å": 2.14, "bonded": "W to 4 W; Br to 1 W; C to 1 W; H to 1 W"}, "top": {"eV_against_the_top_on_the_structures_mesh": 0.0, "parting_W1–C3_Å": 2.88, "bonded": "W to 4 W; Br to 1 W; C to 2 W; H to 1 W"}, "after": {"eV_against_the_top_on_the_structures_mesh": -0.57, "parting_W1–C3_Å": 4.04, "bonded": "W to 4 W; Br to 1 W; C to 3 W; H to 1 W"}}, "at_the_top": {"bonds_to_the_slab_Å": {"W1–W(s)": [2.46, 2.53, 2.75, 3.02], "Br2–W(s)": [2.77], "C3–W(s)": [2.27, 2.62], "H4–W(s)": [2.12]}, "own_bonds_Å": {"W1–Br2": 2.54, "C3–H4": 1.16, "C3–H5": 1.12, "C3–H6": 1.1}, "bader_charge_e": -0.77, "bader_charges_e": {"W1": 0.22, "Br2": -0.5, "C3": -0.44, "H4": -0.06, "H5": -0.03, "H6": 0.03}, "work_function_eV": {"clean": 5.02, "with_it": 4.56}, "d_band_centre_of_the_bonded_atoms_when_clean_eV": 0.0, "largest_move_of_a_slab_atom_Å": 0.14, "wavenumbers_cm-1": "156i 47 64 92 100 156 167 184 320 399 619 662 1240 1284 1390 2339 2723 2968", "structure_Å": "W1 0.00 0.00 1.90; Br2 -1.83 1.45 2.90; C3 2.02 -2.04 2.10; H4 2.31 -3.16 2.14; H5 1.12 -2.09 2.76; H6 2.84 -1.57 2.67; W(s) -1.06 -1.13 -0.01; W(s) -1.94 1.50 0.14; W(s) 1.75 -1.07 0.07; W(s) 0.82 1.50 0.04; W(s) 2.63 -3.62 0.10"}}, "run_times": ["a search for a fragment's poses with the learned potential PET-MAD (70 atoms): 278 s on 16 vCPUs (AMD EPYC).", "a search for a step's saddles with the learned potential PET-MAD (70 atoms): 556 s on 16 vCPUs (Intel Xeon).", "rev-vdW-DF2 search for a saddle and its ends in our DFT code, with the learned potential PET-MAD choosing the steps, 2 runs (70 atoms): 1,014 to 2,348 s each on 16 vCPUs (AMD EPYC, Intel Xeon).", "rev-vdW-DF2 relaxation of a slab in our DFT code (64 atoms): 78 s on 16 vCPUs (Intel Xeon).", "rev-vdW-DF2 single point on a slab in our DFT code, with a search for lower electronic states, 3 runs (64 to 70 atoms): 122 to 639 s each on 16 vCPUs (AMD EPYC, Intel Xeon).", "r²SCAN+rVV10 single point on a slab in our DFT code, with a search for lower electronic states, 2 runs (64 to 70 atoms): 151 to 832 s each on 16 vCPUs (AMD EPYC, Intel Xeon).", "optB88-vdW single point on a slab in our DFT code, with a search for lower electronic states, 2 runs (64 to 70 atoms): 45 to 62 s each on 16 vCPUs (AMD EPYC).", "RPBE single point on a slab in our DFT code, with a search for lower electronic states, 2 runs (64 to 70 atoms): 29 to 69 s each on 16 vCPUs (AMD EPYC, Intel Xeon).", "searches for saddles and their ends with a learned potential, and not DFT (70 atoms): 15 s on one shared H100.", "rev-vdW-DF2 force constants of an adsorbate by finite differences in our DFT code (70 atoms): 1,129 s on 16 vCPUs (AMD EPYC)."]}